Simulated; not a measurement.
{"material": "amorphous Al₂Hf₂O₇ on monolayer WSe₂", "family": "amorphous insulators on monolayer channels", "design": {"channel": "WSe2", "host": "Hf", "guest": "Al", "share": 0.5, "nitrogen": 0}, "what": "one periodic stack of amorphous Al₂Hf₂O₇ and monolayer WSe₂, with two interfaces", "formula": "Al24Hf24W12H8O88Se24", "method": "A stack is periodic, with one perfect trigonal prismatic sheet of 12 formula units between the two faces of a film of the insulator. The film was melted and quenched alone by the learned potential PET-MAD, with every mass set to 25 u, and four hydrogens on each face, which extra anions balance (two H₂O in an oxide). Restraints kept it within 21 Å, the anions apart, and each hydrogen on an anion near its face. That potential, with D3's dispersion, laid the sheet on the film and set the stack's height. Then r²SCAN+rVV10 relaxed its atoms for up to about eight steps at Γ, and r²SCAN at one other k-point lined up the sheet and the film's middle by the potentials at their atoms. The insulator's edges are medians over 6 cells of the glass alone, which PET-MAD quenched and r²SCAN relaxed. They are from PBE0 with 1/ε∞ of exact exchange, in one snapshot of PET-MAD's zero-point and 300 K vibrations. The sheet is cut from the 2H crystal, as r²SCAN+rVV10 relaxes that. Its edges are the free sheet's in HSE06, each moved as spin–orbit coupling moves r²SCAN's. The code is our DFT code, but for the crystal, the spin–orbit shifts and the glass's ε∞, which are VASP's.", "check_against_measurements": {"summary": "This method failed its check, against 20 barriers for holes by photoemission on MoS₂ and WS₂ of one or more layers. A change of insulator was 1.31 eV off (root mean square), where 0.5 was allowed and predicting no change gives 1.28. The values were 1.0 eV off, and the worst, one each of TiO₂ and ZnO, 2.5 eV. Three changes of channel on silica were 0.95 eV off, against 0.57. Six conduction edges by internal photoemission were from 0.4 eV too low to 1.4 eV too high. These figures are from before hydrogen was tethered to the anions in the melt. The channel's gap, which the barrier for electrons subtracts, is unchecked, as are the density, the permittivity and the bonds.", "properties": {}}, "caveats": ["The barriers rest on the dipoles of the film's faces, which the potential and the assumed amount of hydrogen set, and the standard errors leave that out. The potential feels no long-range field, and nothing keeps a film unpolarised. So a stack's barriers are for the film's middle, between faces whose own can differ by 2 eV. An insulator that is grown on a sheet may meet it quite differently, and its screening of the sheet's gap isn't included.", "A stack has a gap if r²SCAN gives it over 0.3 eV at its one k-point. The others are averaged in, and the mean is unsound if they are the majority.", "By our own rule, a cell is partly crystallised if its cations' strongest Bragg peak is over half a perfect crystal's. Glassy ones have 0.15 to 0.4 of it, and some lie between.", "The hybrid's gaps of these glasses can miss those of real films by about 2 eV either way. Silica's is 9.9 eV against a measured 8.9 (Afanas'ev and Stesmans, 2000).", "The quick quench leaves defects in some films, such as molecules of water, or silicon with under four anions."], "this_stack": {"electron_barrier_ev": 1.848, "hole_barrier_ev": 3.032, "r2scan_gap_at_one_k_point_ev": 2.296}, "mean_of_all_stacks": {"electron_barrier_ev": 1.553, "hole_barrier_ev": 3.326, "percent_with_a_gap": 100.0}, "partly_crystallised": false, "strongest_bragg_peak_of_the_cations": 0.17, "closest_pair_across_without_hydrogen": {"atoms": "Se–O", "angstrom": 3.26}, "hydrogens_on_no_anion": 0, "quench_ps": 13.8, "structure_from_learned_potential": {"lattice_angstrom": [[11.424, 0.0, 0.0], [-5.712, 9.894, 0.0], [0.0, 0.0, 27.032]], "sites_fractional": [["W", 0.1574, 0.6548, 0.0574], ["Se", 0.8234, 0.3208, 0.997], ["Se", 0.8243, 0.3222, 0.1196], ["W", 0.3243, 0.9887, 0.0572], ["Se", 0.9905, 0.6535, 0.9958], ["Se", 0.9909, 0.6557, 0.1187], ["W", 0.1573, 0.1558, 0.0571], ["Se", 0.8234, 0.8222, 0.9955], ["Se", 0.8245, 0.8218, 0.119], ["W", 0.3249, 0.489, 0.0576], ["Se", 0.9906, 0.1558, 0.9958], ["Se", 0.9915, 0.1552, 0.1191], ["W", 0.4917, 0.8222, 0.0576], ["Se", 0.1577, 0.4879, 0.9964], ["Se", 0.1578, 0.4889, 0.119], ["W", 0.4908, 0.3231, 0.0577], ["Se", 0.1575, 0.9887, 0.9956], ["Se", 0.156, 0.9869, 0.1173], ["W", 0.6578, 0.6556, 0.0574], ["Se", 0.3246, 0.3225, 0.9959], ["Se", 0.3234, 0.3217, 0.1189], ["W", 0.8245, 0.9885, 0.0576], ["Se", 0.4913, 0.6557, 0.996], ["Se", 0.4914, 0.6557, 0.1191], ["W", 0.6573, 0.1551, 0.0582], ["Se", 0.3246, 0.8215, 0.9961], ["Se", 0.3243, 0.8224, 0.1187], ["W", 0.8238, 0.4886, 0.0578], ["Se", 0.4919, 0.1567, 0.9966], ["Se", 0.4896, 0.1553, 0.1189], ["W", 0.9892, 0.8206, 0.0567], ["Se", 0.6579, 0.4887, 0.996], ["Se", 0.6575, 0.4891, 0.1192], ["W", 0.991, 0.3218, 0.0578], ["Se", 0.6583, 0.9894, 0.9965], ["Se", 0.6577, 0.9884, 0.1193], ["Hf", 0.3131, 0.0952, 0.6367], ["O", 0.4671, 0.386, 0.5346], ["O", 0.5174, 0.6338, 0.5886], ["O", 0.3517, 0.114, 0.4029], ["O", 0.4358, 0.3204, 0.3405], ["O", 0.0717, 0.4775, 0.3816], ["O", 0.6956, 0.58, 0.8042], ["Hf", 0.3113, 0.1656, 0.2861], ["O", 0.4166, 0.6805, 0.406], ["O", 0.8697, 0.3709, 0.678], ["Hf", 0.8373, 0.1729, 0.6651], ["O", 0.8245, 0.41, 0.4028], ["O", 0.3228, 0.5107, 0.3247], ["Hf", 0.2716, 0.5474, 0.7361], ["O", 0.0006, 0.8844, 0.5207], ["O", 0.7391, 0.1674, 0.6014], ["O", 0.9039, 0.8345, 0.7579], ["O", 0.3811, 0.3125, 0.6282], ["O", 0.5972, 0.4429, 0.4187], ["O", 0.5937, 0.6076, 0.3367], ["O", 0.848, 0.9802, 0.4518], ["Hf", 0.0807, 0.7975, 0.4719], ["O", 0.1221, 0.1472, 0.5871], ["O", 0.1818, 0.1412, 0.6801], ["Hf", 0.8995, 0.3142, 0.8381], ["Hf", 0.6603, 0.8064, 0.6113], ["Al", 0.6285, 0.1091, 0.4817], ["O", 0.3455, 0.8485, 0.3756], ["Hf", 0.9833, 0.951, 0.5893], ["Al", 0.3348, 0.2555, 0.8242], ["Al", 0.1195, 0.7576, 0.5986], ["O", 0.159, 0.6769, 0.4476], ["Al", 0.8481, 0.6414, 0.6588], ["Hf", 0.8452, 0.9124, 0.7102], ["O", 0.4684, 0.6001, 0.7606], ["O", 0.8645, 0.6575, 0.4697], ["Hf", 0.7503, 0.4555, 0.463], ["Al", 0.5276, 0.5032, 0.7919], ["O", 0.6797, 0.8954, 0.7594], ["O", 0.3798, 0.0465, 0.2991], ["O", 0.9867, 0.4214, 0.8977], ["Al", 0.1997, 0.3045, 0.4521], ["O", 0.5736, 0.229, 0.458], ["O", 0.87, 0.2137, 0.3983], ["O", 0.6591, 0.7594, 0.6836], ["Al", 0.2778, 0.2523, 0.5502], ["Hf", 0.902, 0.0577, 0.3886], ["O", 0.3781, 0.1231, 0.7104], ["O", 0.5817, 0.1691, 0.3648], ["O", 0.0002, 0.6798, 0.8049], ["O", 0.8295, 0.3385, 0.3072], ["Hf", 0.2485, 0.617, 0.3533], ["O", 0.7331, 0.7399, 0.4095], ["O", 0.2485, 0.5056, 0.659], ["O", 0.9798, 0.6291, 0.6306], ["Al", 0.5519, 0.7544, 0.7299], ["Al", 0.0673, 0.5903, 0.78], ["Al", 0.1756, 0.0671, 0.391], ["O", 0.8362, 0.5814, 0.7202], ["O", 0.4146, 0.3794, 0.2548], ["O", 0.2003, 0.5663, 0.7989], ["Al", 0.804, 0.4139, 0.7302], ["O", 0.2451, 0.1961, 0.4864], ["O", 0.9159, 0.4234, 0.7788], ["O", 0.1167, 0.5897, 0.7163], ["Hf", 0.9404, 0.5167, 0.3358], ["O", 0.4269, 0.3375, 0.768], ["O", 0.4105, 0.7525, 0.7041], ["O", 0.5588, 0.9624, 0.4489], ["O", 0.2537, 0.3951, 0.5626], ["O", 0.1987, 0.3401, 0.7287], ["Hf", 0.5705, 0.3795, 0.5949], ["O", 0.3921, 0.9675, 0.6375], ["O", 0.0978, 0.3762, 0.4684], ["Al", 0.7525, 0.2126, 0.3513], ["O", 0.337, 0.1322, 0.561], ["O", 0.8887, 0.8137, 0.6488], ["O", 0.8709, 0.8967, 0.335], ["O", 0.2293, 0.7026, 0.6202], ["O", 0.1514, 0.071, 0.3273], ["Al", 0.7733, 0.714, 0.3492], ["Al", 0.2928, 0.2087, 0.7321], ["O", 0.1387, 0.917, 0.6117], ["Hf", 0.8394, 0.3204, 0.5509], ["O", 0.6449, 0.301, 0.7495], ["O", 0.2915, 0.9267, 0.4775], ["O", 0.6, 0.6607, 0.4865], ["O", 0.5418, 0.2088, 0.627], ["Hf", 0.3844, 0.1197, 0.4917], ["O", 0.2356, 0.134, 0.2188], ["Hf", 0.8064, 0.806, 0.4818], ["O", 0.1047, 0.7112, 0.5366], ["Al", 0.0699, 0.2088, 0.7678], ["O", 0.0259, 0.256, 0.8211], ["O", 0.7967, 0.1964, 0.4966], ["O", 0.0284, 0.456, 0.5719], ["O", 0.9244, 0.1151, 0.7287], ["O", 0.7872, 0.8587, 0.5543], ["O", 0.9303, 0.4535, 0.4851], ["O", 0.6964, 0.5389, 0.6291], ["O", 0.1875, 0.1548, 0.7874], ["O", 0.7135, 0.3287, 0.8622], ["O", 0.8627, 0.6353, 0.3354], ["O", 0.1259, 0.6308, 0.3068], ["Al", 0.4473, 0.4691, 0.3117], ["O", 0.7486, 0.0524, 0.3371], ["Al", 0.4152, 0.0177, 0.3583], ["Al", 0.6639, 0.0366, 0.7695], ["O", 0.7156, 0.394, 0.54], ["O", 0.5058, 0.0347, 0.7791], ["Hf", 0.1339, 0.5567, 0.5101], ["O", 0.3628, 0.4493, 0.452], ["O", 0.6629, 0.0961, 0.707], ["O", 0.4007, 0.1722, 0.8545], ["O", 0.02, 0.2972, 0.6392], ["O", 0.1068, 0.1779, 0.4054], ["Hf", 0.4244, 0.5432, 0.528], ["O", 0.5251, 0.0775, 0.535], ["Al", 0.5367, 0.145, 0.7254], ["Hf", 0.552, 0.1416, 0.8441], ["O", 0.5465, 0.8932, 0.6121], ["O", 0.8434, 0.0046, 0.6382], ["Hf", 0.0675, 0.5066, 0.6481], ["Al", 0.9598, 0.3715, 0.4306], ["Al", 0.5163, 0.2762, 0.3904], ["O", 0.7353, 0.1317, 0.8227], ["O", 0.5175, 0.0091, 0.8953], ["Hf", 0.379, 0.8061, 0.4476], ["Hf", 0.2023, 0.3146, 0.6422], ["O", 0.4069, 0.4278, 0.846], ["Al", 0.859, 0.6732, 0.779], ["Al", 0.5511, 0.064, 0.5999], ["O", 0.0713, 0.9131, 0.4191], ["Hf", 0.5325, 0.5915, 0.4152], ["O", 0.3395, 0.6624, 0.5072], ["Al", 0.3863, 0.8117, 0.6462], ["H", 0.1723, 0.0484, 0.2045], ["H", 0.7155, 0.9957, 0.3084], ["H", 0.9579, 0.9256, 0.319], ["H", 0.3773, 0.3921, 0.2247], ["H", 0.4348, 0.961, 0.9137], ["H", 0.9612, 0.4826, 0.9117], ["H", 0.7125, 0.4098, 0.8522], ["H", 0.4015, 0.4666, 0.8767]]}, "structure_after_r2scan": {"lattice_angstrom": [[11.424, 0.0, 0.0], [-5.712, 9.894, 0.0], [0.0, 0.0, 27.032]], "sites_fractional": [["W", 0.1651, 0.6306, 0.0477], ["Se", 0.8325, 0.2972, 0.9864], ["Se", 0.832, 0.2978, 0.1097], ["W", 0.3322, 0.9649, 0.0476], ["Se", 0.9983, 0.6317, 0.9865], ["Se", 0.9984, 0.6312, 0.1094], ["W", 0.1654, 0.1317, 0.0477], ["Se", 0.8319, 0.7985, 0.9857], ["Se", 0.8316, 0.7979, 0.1095], ["W", 0.3316, 0.4647, 0.0476], ["Se", 0.9985, 0.1314, 0.9859], ["Se", 0.9989, 0.1311, 0.1097], ["W", 0.4991, 0.7985, 0.0475], ["Se", 0.1649, 0.4643, 0.9856], ["Se", 0.1656, 0.4648, 0.1097], ["W", 0.4983, 0.2981, 0.0477], ["Se", 0.1653, 0.9649, 0.9858], ["Se", 0.165, 0.9642, 0.1089], ["W", 0.6656, 0.6315, 0.0475], ["Se", 0.3317, 0.2982, 0.9857], ["Se", 0.3319, 0.2985, 0.1095], ["W", 0.8318, 0.9648, 0.0477], ["Se", 0.4986, 0.6313, 0.9857], ["Se", 0.4988, 0.6314, 0.1092], ["W", 0.6651, 0.1311, 0.0479], ["Se", 0.3315, 0.7974, 0.9862], ["Se", 0.3321, 0.798, 0.1093], ["W", 0.8318, 0.464, 0.0477], ["Se", 0.4988, 0.1317, 0.986], ["Se", 0.4982, 0.1315, 0.1096], ["W", 0.998, 0.7981, 0.0476], ["Se", 0.6653, 0.4645, 0.9858], ["Se", 0.6652, 0.4646, 0.1094], ["W", 0.9992, 0.2981, 0.0479], ["Se", 0.6656, 0.9653, 0.9857], ["Se", 0.6651, 0.9645, 0.1096], ["Hf", 0.3015, 0.0995, 0.6394], ["O", 0.4714, 0.4009, 0.5399], ["O", 0.5176, 0.6489, 0.5925], ["O", 0.3508, 0.1222, 0.4065], ["O", 0.4416, 0.316, 0.3393], ["O", 0.0534, 0.4624, 0.3938], ["O", 0.7, 0.6026, 0.8017], ["Hf", 0.3003, 0.1634, 0.2871], ["O", 0.4258, 0.7039, 0.4156], ["O", 0.8753, 0.3832, 0.6786], ["Hf", 0.8448, 0.1866, 0.6656], ["O", 0.8082, 0.3993, 0.4092], ["O", 0.3343, 0.5065, 0.3549], ["Hf", 0.2737, 0.561, 0.7391], ["O", 0.9991, 0.8881, 0.5205], ["O", 0.7452, 0.1805, 0.6009], ["O", 0.9136, 0.853, 0.7571], ["O", 0.381, 0.3205, 0.6327], ["O", 0.5862, 0.4433, 0.4217], ["O", 0.5906, 0.6051, 0.3365], ["O", 0.8479, 0.9805, 0.4508], ["Hf", 0.0766, 0.8, 0.4724], ["O", 0.1314, 0.1537, 0.5899], ["O", 0.1732, 0.1494, 0.6833], ["Hf", 0.8846, 0.3184, 0.8397], ["Hf", 0.6643, 0.8205, 0.6129], ["Al", 0.6323, 0.1238, 0.4852], ["O", 0.3441, 0.8585, 0.3846], ["Hf", 0.9831, 0.9599, 0.5883], ["Al", 0.3383, 0.2684, 0.826], ["Al", 0.1214, 0.7657, 0.5982], ["O", 0.1669, 0.6808, 0.4464], ["Al", 0.8505, 0.654, 0.6589], ["Hf", 0.8497, 0.9281, 0.7108], ["O", 0.4699, 0.6107, 0.7615], ["O", 0.8614, 0.6633, 0.4698], ["Hf", 0.7413, 0.4607, 0.4663], ["Al", 0.5314, 0.5144, 0.792], ["O", 0.6821, 0.9103, 0.7571], ["O", 0.3647, 0.0428, 0.3035], ["O", 0.9858, 0.4691, 0.8858], ["Al", 0.1937, 0.3076, 0.4581], ["O", 0.5707, 0.2349, 0.461], ["O", 0.8621, 0.2052, 0.4001], ["O", 0.6647, 0.7693, 0.6845], ["Al", 0.2866, 0.2673, 0.5546], ["Hf", 0.9051, 0.0585, 0.388], ["O", 0.3706, 0.1325, 0.7113], ["O", 0.5775, 0.1653, 0.3675], ["O", 0.003, 0.6939, 0.8059], ["O", 0.8287, 0.3358, 0.3124], ["Hf", 0.2351, 0.6125, 0.3742], ["O", 0.7198, 0.7367, 0.4109], ["O", 0.2515, 0.5185, 0.6616], ["O", 0.9814, 0.6402, 0.6306], ["Al", 0.5554, 0.7633, 0.7301], ["Al", 0.0672, 0.5982, 0.7849], ["Al", 0.1769, 0.0763, 0.3939], ["O", 0.8441, 0.5976, 0.7202], ["O", 0.3673, 0.3792, 0.263], ["O", 0.2068, 0.5835, 0.8019], ["Al", 0.8083, 0.4288, 0.7299], ["O", 0.2494, 0.2053, 0.4914], ["O", 0.9118, 0.4312, 0.7804], ["O", 0.1148, 0.5969, 0.7198], ["Hf", 0.9349, 0.5077, 0.3452], ["O", 0.425, 0.3482, 0.7688], ["O", 0.4139, 0.7638, 0.7054], ["O", 0.5688, 0.9759, 0.4545], ["O", 0.2555, 0.4052, 0.5668], ["O", 0.1944, 0.3529, 0.7319], ["Hf", 0.5691, 0.383, 0.6001], ["O", 0.3905, 0.9786, 0.6387], ["O", 0.0839, 0.3678, 0.4774], ["Al", 0.7456, 0.2022, 0.3533], ["O", 0.3542, 0.1531, 0.5661], ["O", 0.8884, 0.8242, 0.6473], ["O", 0.8671, 0.889, 0.3371], ["O", 0.2317, 0.715, 0.6224], ["O", 0.1439, 0.0827, 0.3307], ["Al", 0.7666, 0.7077, 0.3525], ["Al", 0.2876, 0.2165, 0.7347], ["O", 0.137, 0.9236, 0.611], ["Hf", 0.8449, 0.3379, 0.5536], ["O", 0.6454, 0.3169, 0.7433], ["O", 0.288, 0.9349, 0.4831], ["O", 0.5957, 0.6626, 0.4887], ["O", 0.5509, 0.2187, 0.6376], ["Hf", 0.3846, 0.1284, 0.4955], ["O", 0.2349, 0.1214, 0.2188], ["Hf", 0.7979, 0.8058, 0.4823], ["O", 0.1073, 0.7184, 0.5363], ["Al", 0.0672, 0.2227, 0.7718], ["O", 0.0156, 0.2636, 0.8249], ["O", 0.805, 0.2236, 0.4935], ["O", 0.0316, 0.4715, 0.5742], ["O", 0.9261, 0.1317, 0.7295], ["O", 0.7861, 0.8683, 0.5542], ["O", 0.9307, 0.4707, 0.4888], ["O", 0.697, 0.5461, 0.6309], ["O", 0.1863, 0.17, 0.7909], ["O", 0.6954, 0.2893, 0.8746], ["O", 0.8591, 0.6285, 0.3439], ["O", 0.1286, 0.624, 0.3211], ["Al", 0.4367, 0.463, 0.3195], ["O", 0.7484, 0.0487, 0.3363], ["Al", 0.4083, 0.0202, 0.3621], ["Al", 0.656, 0.0468, 0.7635], ["O", 0.7129, 0.3999, 0.5439], ["O", 0.5004, 0.0469, 0.7712], ["Hf", 0.134, 0.5603, 0.5114], ["O", 0.3517, 0.4586, 0.4584], ["O", 0.6631, 0.1068, 0.7015], ["O", 0.402, 0.1792, 0.8537], ["O", 0.0245, 0.3106, 0.6376], ["O", 0.1067, 0.1831, 0.4107], ["Hf", 0.4271, 0.5569, 0.5318], ["O", 0.5313, 0.0911, 0.5389], ["Al", 0.5394, 0.1661, 0.7152], ["Hf", 0.5318, 0.1203, 0.8415], ["O", 0.5503, 0.908, 0.6147], ["O", 0.8489, 0.018, 0.6382], ["Hf", 0.0721, 0.5205, 0.6507], ["Al", 0.9336, 0.3493, 0.4417], ["Al", 0.5183, 0.2793, 0.3923], ["O", 0.7239, 0.1387, 0.8171], ["O", 0.4767, 0.9631, 0.8823], ["Hf", 0.3868, 0.8258, 0.4564], ["Hf", 0.2043, 0.328, 0.6453], ["O", 0.4171, 0.4411, 0.848], ["Al", 0.8652, 0.6903, 0.7786], ["Al", 0.556, 0.0763, 0.6041], ["O", 0.0749, 0.9183, 0.4195], ["Hf", 0.5157, 0.5924, 0.4148], ["O", 0.3393, 0.6754, 0.5134], ["Al", 0.3888, 0.8248, 0.6483], ["H", 0.2015, 0.0423, 0.1985], ["H", 0.7155, 0.9908, 0.3079], ["H", 0.9536, 0.9169, 0.3213], ["H", 0.3296, 0.4002, 0.235], ["H", 0.3939, 0.8934, 0.8966], ["H", 0.9702, 0.5357, 0.9014], ["H", 0.684, 0.3545, 0.8932], ["H", 0.4183, 0.4817, 0.8792]]}, "definitions": "The barrier for holes is the channel's valence edge less the insulator's, and that for electrons is the insulator's conduction edge less the channel's. By our own rule, the glass's valence edge passes over one filled level for every 20 anions, which in oxides usually puts it 0.2 to 0.7 eV under the highest, and with nitrogen can put it further. Its conduction edge passes over up to as many empty levels that are spread over fewer than ten atoms.", "run_times": ["r²SCAN and HSE06 on the channel in our DFT code, 2 runs (3 to 12 atoms): 24 to 45 s each on 16 vCPUs (AMD EPYC, Intel Xeon).", "melt, quench and vibrations of the glass with PET-MAD, 6 runs (110 atoms): 1,183 to 3,055 s each on 4 vCPUs (AMD EPYC, Intel Xeon).", "r²SCAN relaxation of the glass in our DFT code, 6 runs (110 atoms): 103 to 421 s each on 16 vCPUs (AMD EPYC, Intel Xeon).", "levels of the glass in our DFT code, once with HSE06 and twice with dielectric-dependent PBE0, 6 runs (110 atoms): 289 to 497 s each on 16 vCPUs (AMD EPYC).", "melt and quench of the film with PET-MAD, 16 runs (144 atoms): 2,312 to 3,103 s each on 4 vCPUs (AMD EPYC).", "relaxation of the sheet on the film with PET-MAD and D3, 16 runs (180 atoms): 333 to 708 s each on 4 vCPUs (AMD EPYC, Intel Xeon).", "r²SCAN+rVV10 relaxation of the stack in our DFT code, 16 runs (180 atoms): 97 to 566 s each on 16 vCPUs (AMD EPYC, Intel Xeon)."]}